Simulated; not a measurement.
{"formula": "Ba2GaGeP", "space_group": "P2_1/m", "property": "refractive index and optical absorption", "method": {"name": "r²SCAN+rVV10 by independent particles, moved to HSE06's gap, without excitons, local fields, phonons or spin–orbit coupling", "program": "dft", "known_error": "In our tests on 54 crystals with direct gaps over 1.2 eV, it missed the refractive index measured below the gap by 3% on average, while Abbe numbers were about a quarter too high, and absorption near the edge was often only half the measured."}, "caution": "The crystal's structure or ground state is in some doubt; see the notes after the results.", "structure": {"cell": {"a": 7.797, "b": 4.361, "c": 9.863, "beta": 107.28}, "sites": [["Ba", "2e", 0.1976, 0.25, 0.4078], ["Ba", "2e", 0.2322, 0.25, 0.9582], ["Ga", "2e", 0.5163, 0.25, 0.7392], ["Ge", "2e", 0.6599, 0.25, 0.2991], ["P", "2e", 0.8231, 0.25, 0.8245]], "relaxed_in": "r²SCAN+rVV10", "starting_structure": "a calculated one, made by putting other elements into a structure from the Materials Project or the Crystallography Open Database and relaxing it with the learned potential PET-OMat"}, "values": {"refractive_index_at_long_wavelengths": 3.85, "electronic_permittivity": 14.8, "refractive_index_at_589_nm": 3.12, "refractive_index_at_589_nm_by_polarisation": {"along b": 2.75, "at 32° from c": 3.25, "at 49° from a": 3.43}, "birefringence_at_long_wavelengths": 1.302, "birefringence_at_589_nm": 0.676, "abbe_number": null, "onset_of_direct_absorption_at_1_per_μm_eV": 0.76, "onset_above_band_gap_eV": 0.4, "onset_of_direct_absorption_at_10_per_μm_eV": 0.97, "direct_absorption_at_589_nm_per_μm": 29, "efficiency_of_an_ideal_solar_cell_0.5_μm_thick_by_direct_absorption_percent": 6.5}, "ground_state": {"method": "r²SCAN+rVV10", "program": "dft", "energy_above_hull_meV_per_atom": 49, "magnetic_order": "none"}, "notes_on_the_results": {"notes": ["Every transition is moved up by 0.26 eV, which makes the least direct gap 0.63 eV, as in HSE06. The band gap in HSE06 is 0.36 eV, and without phonons nothing is absorbed between the two.", "The transition across r²SCAN+rVV10's least direct gap, at Γ, is forbidden or nearly so: its Kane energy 2|p|²/m is under 0.01 eV. The first transition at that point whose mean Kane energy is 1 eV or more lies 0.62 eV higher.", "Some polarisation reaches 1 per μm at 0.75 eV, and at 0.93 eV all of them do, a spread of 0.18 eV. The first polarisation lies along b and the last at 4° from a, 90° apart.", "Up to 8 eV, the mean ε₂, smoothed by 0.1 eV, has peaks of 13 at 1.2 eV and 10 at 2.8 eV.", "Light of 589 nm lies above the direct gap, so the index there is the real part of a complex one, which we haven't tested and which can change fast with the wavelength. The mean index doesn't rise from 656 nm to 486, where it is 3.01 and 2.98, so it has no Abbe number.", "Sunlight (AM1.5G) offers 67.4 mA/cm² above the band gap of 0.36 eV, of which a film 500 nm thick on a mirror, with no reflection at its front, absorbs 57.4 by direct transitions. With only the radiative loss of a perfect absorber with that gap, a film's efficiency would be 6.5%.", "The onsets share the error of HSE06's gap. In our tests on 27 semiconductors to which it gave under 1 eV, HSE06 missed the measured gap by 0.2 eV on average.", "The remaining notes are on the crystal's structure and ground state.", "In r²SCAN+rVV10, a gap as narrow as this crystal's is often half the real one, or less."]}, "run_times": {"this_property": ["HSE06 single point with band energies, 4 runs (10 atoms, 50 k-points): from 24 s (bands at 6 k-points) to 28 s (bands at 10 k-points) on 16 vCPUs (AMD EPYC), summing to 1.7 min.", "r²SCAN+rVV10 single point with independent-particle optics (10 atoms, 96 k-points, 48-point k-mesh for the optics, 128 bands, k·p interpolation between the k-points): 75 s on 4 vCPUs (AMD EPYC).", "r²SCAN+rVV10 single point with independent-particle optics (10 atoms, 96 k-points, 1 k-point for the optics, 34 empty bands): 41 s on 4 vCPUs (AMD EPYC).", "Together these used 35 vCPU-minutes."]}}